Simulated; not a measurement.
{"formula": "Cu14AgGa", "space_group": "Amm2", "property": "orbital make-up of the electronic states", "method": {"name": "r²SCAN, with Löwdin's projections of the states", "program": "our DFT code", "known_error": "In our tests on 61 crystals, our DFT code and VASP agreed within 0.05 eV on a centre and 1 point on a share nine times in ten, but another choice of orbitals often changes a share by 10 to 60% of itself, and typically moves a centre by 0.1 eV, or by 0.3 for an early metal's d and 0.7 for a metal's p."}, "notes": ["Our DFT code projects the states on free atoms' orbitals, made orthogonal by Löwdin's method, and our own script averages over energy, so counts and shares are approximate.", "A shell's centre is the mean energy of the middle 80% of its filled states, over all its element's atoms, and its marks are the means around their 10% and 90% points. Its count includes its share of the bonds, so a formally empty shell has one too.", "Energies are from the Fermi level, and states are counted down to −12 eV, or −17 for Ga 4s and Ga 4p. A shell may have gaps between its marks, so its centre is a mean and needn't be a level. Weight in a distant band can pull a mark far out, and the centre too.", "Densities of states are of both spins, and are converged to about 5%, except beside narrow peaks and in dips. Those at the Fermi level are averaged over about 0.1 eV, so beside a steep edge they take in its tail."], "caution": "Some of these results are doubtful; see the notes after them.", "structure": {"cell": {"a": 8.393, "b": 5.158, "c": 8.887}, "sites": [["Cu", "2a", 0, 0, 0], ["Cu", "2a", 0, 0, 0.4987], ["Cu", "4c", 0.2412, 0, 0.6642], ["Cu", "4c", 0.249, 0, 0.1654], ["Cu", "4d", 0, 0.2477, 0.2487], ["Cu", "4e", 0.5, 0.249, 0.583], ["Cu", "8f", 0.2415, 0.2475, 0.418], ["Ag", "2b", 0.5, 0, 0.8335], ["Ga", "2b", 0.5, 0, 0.3339]], "relaxed_in": "r²SCAN", "starting_structure": "a calculated one from the Alexandria database"}, "values": {"filled_shells": {"Cu 3d": {"electrons_per_atom": 9.8, "centre_eV": -3.01, "lower_mark_eV": -4.5, "upper_mark_eV": -1.8}, "Ag 4d": {"electrons_per_atom": 9.8, "centre_eV": -5.94, "lower_mark_eV": -6.9, "upper_mark_eV": -3.3}, "Ga 4s": {"electrons_per_atom": 1.4, "centre_eV": -7.32, "lower_mark_eV": -9.9, "upper_mark_eV": -1.4}, "Ga 4p": {"electrons_per_atom": 2.9, "centre_eV": -4.21, "lower_mark_eV": -7.3, "upper_mark_eV": -0.6}}, "states_at_the_fermi_level_per_eV_per_atom": 0.29, "mean_states_per_eV_per_atom_in_ranges_from_the_fermi_level": {"−1.5 to 0 eV": 0.35, "−0.3 to 0 eV": 0.3, "0 to 0.3 eV": 0.3, "0 to 1.5 eV": 0.26}, "shares_at_the_fermi_level_percent": {"Cu 3d": 29, "Ga 4p": 10, "Ga 4s": 1, "Ag 4d": 1, "the rest": 58}, "states_at_the_fermi_level_per_eV_per_atom_of_its_element": {"Cu 3d": 0.095, "Ag 4d": 0.052, "Ga 4s": 0.055, "Ga 4p": 0.47}}, "ground_state": {"method": "r²SCAN", "program": "our DFT code", "energy_above_hull_meV_per_atom": 44, "magnetic_order": "none"}, "notes_on_the_results": {"notes": ["Within 1.5 eV of the Fermi level the density of states, per eV and atom and averaged over about 0.1 eV, is highest (0.53) at the lower end of that range. Within 1.5 eV of the Fermi level it is lowest (0.23) at +0.65 eV.", "The rest of the states lies in shells that aren't named, such as most elements' outer s, or in no orbital, as between the atoms. At the Fermi level it is so large that the named shells are a poor description. Most metals' empty p shells aren't projected on, so their neighbours' counts and shares take in part of that weight."]}, "run_times": {"this_property": ["Our DFT code, r²SCAN single point with density of states (16 atoms, 320 k-points, 1,800-point k-mesh for the density of states): 3.2 min on 16 vCPUs (Intel Xeon)."]}}